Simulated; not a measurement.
{"fragment": "cyclo[CCH2CH2CHCHCH2CH2CH]", "formula": "C8H11", "covered_by": "C*, 4 in the cell, or 3.9 a nm²", "face": "Ir(111)", "about": "Part of a network of reactions for the thermal atomic layer deposition of Ir on itself. The slab was cut from the crystal at rev-vdW-DF2's lattice (a = 3.859 Å), and is 11.1 Å thick, with its lowest 67% of atoms held. In rev-vdW-DF2's tests of this slab with Cl, CO and an adatom, a finer k-mesh than the energies' moved an energy of adsorption by up to 0.02 eV (1.0%), a wider cell (where the site was the same) by 0.05 eV (2.3%), and more held layers by 0.06 eV (2.9%), where the percentages are of those energies' mean size.", "method": "Plane-wave PAW DFT in our DFT code. rev-vdW-DF2 made the structures and vibrations, from starts that learned potentials proposed, and r²SCAN+rVV10, optB88-vdW and RPBE are single points on those structures. optB88-vdW is close kin to rev-vdW-DF2, so their agreement shows little. RPBE has no dispersion, so it binds large fragments too weakly, to the slab and to each other. A star marks what is adsorbed. Energies are electronic, with no zero-point energy unless they say so. PET-MAD ran with D3 dispersion. The slab is Ir96, with its lowest 64 atoms held, in a cell of 1.03 nm² by 30 Å, with a dipole correction. Its k-mesh is 2×2 shifted for structures and 3×3 shifted for energies, which are extrapolated from a Gaussian smearing of 0.2 eV. Each energy had a search for lower electronic states. rev-vdW-DF2's also tested for a magnet, and the other methods have spin only where it found one. In a bond or a structure the slab's atoms are marked (s) and the layer's (l), and z is from the slab's highest atom under the layer alone. Atoms count as bonded within 1.22 times the sum of their covalent radii plus 0.1 Å, and hollows of different stacking aren't told apart. Wavenumbers are with the slab held still, so by the reduced mass the stretch of a bond to one of its atoms is too low, by up to about half where that atom is much the lighter. The layer is held still too, so the stretch of a heavy atom's bond to one of its light atoms can be several times too low. The layer's copies are spectators, and whatever the equation names is added to them. Every structure has that same count, which stay whole on the slab but are arranged anew, and its energy is taken against the layer alone, as its own search arranged it, which needn't be the lowest way. What is added can squeeze the spectators into the rest of a small cell, which can cost more than on a wide face at this coverage. Only a metal atom that is added, bare or in a complex, may bond to spectators, and not if one of its ligands is their like. Any other bond to one counts as another species, and so as another step. Whether such a layer would form, or last at a process's temperature, isn't tested here.", "the_layer_alone_in_rev-vdW-DF2": {"copies_by_their_bonds": {"C to 3 Ir": 4}}, "known_errors": ["Against 9 binding energies of H, O and small molecules on Ru, Rh and Ir, derived from measurements, the mean absolute error was 0.33 eV (29% of the mean size) in rev-vdW-DF2, 0.49 (43%) in r²SCAN+rVV10, 0.33 (29%) in optB88-vdW and 0.29 (25%) in RPBE. In rev-vdW-DF2, all of them were too strong. RPBE's error is mostly that of NH₃ and two alkanes, which it binds too weakly or not at all. In rev-vdW-DF2, 7 differences between them of over 0.2 eV (0.61 on average) were 25% off, and 100% had the right sign. So rev-vdW-DF2 missed our pass mark (0.2 eV and 25%, with differences under 50% off and 85% right in sign). Trends between faces are barely tested. No measured case had a halogen, a precursor or a large ligand, or was on Mo or a compound.", "That check is of clean faces. Among spectators only two values were checked, water's binding among O on Ru and CO's barrier to burning among O on Rh (with 0.44 of a layer, against the measured 0.5), and the mean absolute error was 0.18 eV (20% of the mean size) in rev-vdW-DF2, 0.33 (37%) in r²SCAN+rVV10, 0.18 (21%) in optB88-vdW and 0.27 (30%) in RPBE. These are too few for a pass.", "A lower arrangement may exist. A fragment that is no step's reactant has seldom had such a start.", "Of 161 random states and tops on covered faces, a search twice as long from another seed found one lower by over 0.1 eV for 29 (18%), by 1.12 eV at most, and only a higher one for 25. It found one for 1 of the 2 that had none.", "In 14 random cases with no spin in the narrower cells, VASP's r²SCAN+rVV10 gave the saddles' heights over their two ends within 0.008 eV of this program's on average (1.0% of their mean size), and 0.04 eV at worst."], "search": "The learned potential PET-MAD relaxed 72 starts, and then 32 changes to the lowest. Some were set aside, as it bonded to a spectator (16 starts); it broke up (6 starts). Another learned potential relaxed the lowest again. DFT relaxed 5 of the proposed structures.", "reaction": "8 CH4(g) → cyclo[CCH2CH2CHCHCH2CH2CH]* + 10.5 H2(g)", "its_energy_eV": {"covered": {"rev-vdW-DF2": 6.91, "r²SCAN+rVV10": 7.62, "optB88-vdW": 6.98, "RPBE": 10.16, "range": "3.25 eV, 41% of their mean size (0.71 eV without RPBE)", "signs": "agree"}, "clean": {"rev-vdW-DF2": 6.19, "r²SCAN+rVV10": 6.83, "optB88-vdW": 6.29, "RPBE": 9.37}}, "rise_from_the_clean_face_eV": {"rev-vdW-DF2": 0.72, "r²SCAN+rVV10": 0.79, "optB88-vdW": 0.68, "RPBE": 0.8, "range": "0.12 eV, 16% of their mean size (0.11 eV without RPBE)", "signs": "agree"}, "in_rev-vdW-DF2": {"bonded": "C to 2 Ir; C to 1 Ir (×3)", "bonded_on_the_clean_face": "C to 2 Ir; C to 1 Ir (×3)", "bonds_to_the_slab_Å": {"C1–Ir(s)": [2.06, 2.16], "C2–Ir(s)": [2.13], "C10–Ir(s)": [2.18], "C12–Ir(s)": [2.16]}, "own_bonds_Å": {"C1–C2": 1.49, "C2–C4": 1.52, "C4–C7": 1.53, "C7–C10": 1.51, "C10–C12": 1.51, "C12–C14": 1.54, "C1–C17": 1.51, "C14–C17": 1.55}, "bader_charge_e": -0.16, "bader_charges_e": {"C1": -0.19, "C2": -0.09, "C4": 0.04, "C7": 0.04, "C10": -0.08, "C12": -0.09, "C14": 0.04, "C17": 0.05}, "work_function_eV": {"the_layer_alone": 5.92, "with_it": 4.73}, "wavenumbers_cm-1": "119 140 148 197 212 247 268 313 357 384 426 504 525 576 654 683 762 790 797 813 869 937 947 963 978 995 1015 1044 1076 1127 1146 1165 1184 1210 1216 1233 1251 1261 1283 1292 1332 1346 1408 1411 1417 1435 2733 2861 2873 2894 2900 2929 2934 2944 2958 2975 2985", "to_the_nearest_spectators_Å": ["H8–C(l) 2.48", "H3–C(l) 3.08", "H15–C(l) 3.55"], "structure_Å": "C1 0.00 0.00 1.71; C2 0.17 1.45 2.00; H3 1.24 1.62 2.20; C4 -0.56 2.16 3.14; H5 -0.09 3.15 3.25; H6 -0.30 1.60 4.06; C7 -2.09 2.34 3.07; H8 -2.33 3.38 2.81; H9 -2.49 2.20 4.10; C10 -2.88 1.43 2.17; H11 -3.95 1.59 2.38; C12 -2.58 -0.05 2.15; H13 -3.55 -0.59 2.08; C14 -1.75 -0.72 3.27; H15 -2.21 -1.70 3.49; H16 -1.83 -0.12 4.19; C17 -0.27 -0.94 2.86; H18 0.42 -0.73 3.69; H19 -0.12 -1.98 2.55; Ir(s) -1.57 -0.35 0.26; Ir(s) 1.09 -0.35 -0.01; Ir(s) -0.17 2.06 -0.01; Ir(s) -2.92 1.95 0.05; C(l) -2.94 5.04 1.07; C(l) 3.92 2.65 1.06; C(l) -3.04 -4.19 1.09"}, "run_times": ["a search for a fragment's layers with the learned potential PET-MAD (116 atoms): 1,825 s on 16 vCPUs (AMD EPYC).", "anneals by molecular dynamics, and relaxations with a learned potential, and not DFT (100 atoms): 67 s on one shared H100.", "relaxations with a learned potential, and not DFT, 2 runs (100 to 119 atoms): 1 s each on one shared H100.", "rev-vdW-DF2 relaxation of a slab in our DFT code, 10 runs (100 to 119 atoms): 61 to 475 s each on 16 vCPUs (AMD EPYC, Intel Xeon).", "rev-vdW-DF2 single point on a slab in our DFT code, with a search for lower electronic states, 4 runs (100 to 119 atoms): 62 to 1,109 s each on 16 vCPUs (AMD EPYC, Intel Xeon).", "a search for a fragment's poses with the learned potential PET-MAD (115 atoms): 822 s on 16 vCPUs (AMD EPYC).", "a search for a fragment's poses among spectators with the learned potential PET-MAD (119 atoms): 314 s on 16 vCPUs (AMD EPYC).", "r²SCAN+rVV10 single point on a slab in our DFT code, with a search for lower electronic states, 2 runs (100 to 119 atoms): 343 to 437 s each on 16 vCPUs (AMD EPYC).", "optB88-vdW single point on a slab in our DFT code, with a search for lower electronic states, 2 runs (100 to 119 atoms): 98 to 141 s each on 16 vCPUs (AMD EPYC, Intel Xeon).", "RPBE single point on a slab in our DFT code, with a search for lower electronic states, 2 runs (100 to 119 atoms): 187 to 258 s each on 16 vCPUs (Intel Xeon).", "rev-vdW-DF2 force constants of an adsorbate by finite differences in our DFT code, 4 runs (119 atoms): 748 to 1,688 s each on 16 vCPUs (AMD EPYC, Intel Xeon)."]}